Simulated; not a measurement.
{"formula": "Ca6PoSe5", "space_group": "C2/m", "property": "orbital make-up of the electronic states", "method": {"name": "r²SCAN+rVV10, with Löwdin's projections of the states", "program": "our DFT code", "known_error": "In our tests on 61 crystals, our DFT code and VASP agreed within 0.05 eV on a centre and 1 point on a share nine times in ten, but another choice of orbitals often changes a share by 10 to 60% of itself, and typically moves a centre by 0.1 eV, or by 0.3 for an early metal's d and 0.7 for a metal's p."}, "notes": ["Our DFT code projects the states on free atoms' orbitals, made orthogonal by Löwdin's method, and our own script averages over energy, so counts and shares are approximate.", "A shell's centre is the mean energy of the middle 80% of its filled states, over all its element's atoms, and its marks are the means around their 10% and 90% points. Its count includes its share of the bonds, so a formally empty shell has one too.", "Energies are from the valence-band top, and states are counted down to −17 eV. A shell may have gaps between its marks, so its centre is a mean and needn't be a level. Weight in a distant band can pull a mark far out, and the centre too.", "The shares of the highest filled and the lowest empty state are means over any states that are degenerate with them. Those within 0.3 eV can differ, since a flatter band nearby can outweigh that state.", "The rest of the states lies in shells that aren't named, such as most elements' outer s, or in no orbital, as between the atoms. Most metals' empty p shells aren't projected on, so their neighbours' counts and shares take in part of that weight.", "The empty d shell of Ca is projected on for the shares, and not for the counts.", "The d shell of Ca is wide enough to take in part of the neighbours' states, so its weight in the filled states can be too high.", "These states are calculated without spin–orbit coupling, which would split Po 6p and Se 4p.", "The remaining notes are on the crystal's structure and ground state.", "Nearly all the compounds of Po from which the hull is built are copies of like elements' compounds, so a missing competing phase is likelier than usual.", "Without spin–orbit coupling, the gap in r²SCAN+rVV10 of a compound of Pb, Bi or Po can be far wider than the real one, as it is in PbTe and Bi₂Te₃.", "With spin–orbit coupling a gap in r²SCAN+rVV10 is usually too narrow, so it needn't be nearer the real one than the gap without."], "structure": {"cell": {"a": 7.368, "b": 12.753, "c": 7.359, "beta": 109.52}, "sites": [["Ca", "4i", 0.2621, 0, 0.7425], ["Ca", "8j", 0.2402, 0.3257, 0.7439], ["Po", "2a", 0, 0, 0], ["Se", "2d", 0, 0.5, 0.5], ["Se", "4g", 0, 0.3334, 0], ["Se", "4h", 0, 0.1644, 0.5]], "relaxed_in": "r²SCAN+rVV10", "starting_structure": "a guess, made by putting other elements into another crystal's structure, with its cell estimated from like compounds, by learned potentials and a fit to DFT's volumes"}, "values": {"filled_shells": {"Po 6p": {"electrons_per_atom": 5.4, "centre_eV": -1.18, "lower_mark_eV": -2.8, "upper_mark_eV": -0.5}, "Se 4p": {"electrons_per_atom": 5.4, "centre_eV": -1.88, "lower_mark_eV": -2.9, "upper_mark_eV": -1.0}}, "shares_within_0.3_eV_of_the_valence_band_top_percent": {"Se 4p": 55, "Po 6p": 37, "Ca 3d": 6, "the rest": 1}, "shares_within_0.3_eV_of_the_conduction_band_bottom_percent": {"Ca 3d": 92, "Se 4p": 1, "the rest": 7}, "shares_of_the_highest_filled_state_percent": {"Se 4p": 57, "Po 6p": 40, "Ca 3d": 2, "the rest": 1}, "shares_of_the_lowest_empty_state_percent": {"Ca 3d": 94, "the rest": 6}}, "ground_state": {"method": "r²SCAN+rVV10", "program": "our DFT code", "energy_above_hull_meV_per_atom": 27, "magnetic_order": "none"}, "run_times": {"this_property": ["Our DFT code, r²SCAN+rVV10 single point with density of states, 2 runs (12 atoms, 4×4×4 k-mesh, 648-point k-mesh for the density of states): 49 to 79 s each on 16 vCPUs (Intel Xeon).", "Of these, the runs added for the analysis of the shells (methods run: r²SCAN+rVV10) used 13 vCPU-minutes.", "Of these, the runs added for the analysis of the band edges (methods run: r²SCAN+rVV10) used 21 vCPU-minutes.", "A calculation may also rest on runs that weren't added for it."]}}